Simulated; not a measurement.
{"formula": "LiClO2", "space_group": "P4_2/ncm", "property": "spin–orbit splittings at the band edges", "method": {"name": "r²SCAN with spin–orbit coupling", "program": "dft", "known_error": "In our tests on 11 semiconductors with no atom heavier than tellurium, r²SCAN's split-off energies were typically 5% under the measured ones (in Carrier and Wei, arXiv:cond-mat/0403409), while its gaps are usually too narrow, and its spin splittings have had only one test against measurement (Sakano et al., arXiv:1205.3005)."}, "notes": ["The bands, and so the gap, were made self-consistent with spin–orbit coupling, with no atom moved.", "The crystal has an inversion, which with time reversal keeps every level twofold, so no band's spins are split.", "The remaining notes are on the crystal's structure and ground state.", "The gap in r²SCAN+rVV10 is typically 20 to 30% too narrow, by our tests."], "structure": {"origin_choice": 2, "cell": {"a": 4.737, "c": 9.741}, "sites": [["Li", "4b", 0.75, 0.25, 0.75], ["Cl", "4e", 0.25, 0.25, 0.0624], ["O", "8i", 0.0575, 0.0575, 0.1564]], "relaxed_in": "r²SCAN+rVV10", "starting_structure": "a measured one from the Crystallography Open Database"}, "values": {"r²SCAN_gap_without_the_coupling_eV": 3.0, "r²SCAN_gap_with_the_coupling_eV": 2.99, "valence_top_at": "Γ", "conduction_bottom_at": "Γ", "valence_spin_splitting_meV": 0, "valence_spin_splitting_coefficient_α_eV_Å": 0, "conduction_spin_splitting_meV": 0, "conduction_spin_splitting_coefficient_α_eV_Å": 0}, "ground_state": {"method": "r²SCAN+rVV10", "program": "dft", "energy_above_hull_meV_per_atom": 251, "magnetic_order": "none"}, "notes_on_the_results": {"notes": ["Without the coupling, neither edge is a threefold level that lies clear of the other bands, so no split-off energy is given."]}, "run_times": {"this_property": ["r²SCAN single point, 2 runs (16 atoms): 7 s (75 k-points) and 9 s (192 k-points) on 4 vCPUs (AMD EPYC).", "r²SCAN single point with band energies, 2 runs (16 atoms, 75 k-points): 7 s (bands at 3 k-points) and 12 s (bands at 45 k-points) on 4 vCPUs (AMD EPYC).", "r²SCAN+SOC single point with band energies (16 atoms, 75 k-points, with a search for the band edges over many further k-points): 8 s on 16 vCPUs (AMD EPYC).", "Together these used 4.5 vCPU-minutes."]}}